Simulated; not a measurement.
{"material": "amorphous SiO₂/largely crystalline HfO₂ with an oxide layer of 50% B and 50% La", "family": "dipole layers between amorphous silica and largely crystalline hafnia", "design": {"dopant": "B", "codopant": "La", "share": 50}, "added_cations_1e14_per_cm2": {"B": 3.63, "La": 3.63}, "method": "Learned potentials made this structure. NEP89 quenched the two films, and PET-MAD relaxed them, and then, with every mass set to 25 u, melted the middle of the stack at 5000 K, held it at 3200 K for 4.5 ps, cooled it to 1400 K in 9 ps and then to 100 K, and relaxed it. r²SCAN at 500 eV (PAW, Γ point, dipole correction) then relaxed it for up to 12 steps, towards 0.12 eV/Å. Atoms tagged 0 stayed where the potentials put them, and those tagged 2 moved as one body. The undoped stacks' and crystalline oxides' values were calculated beforehand in the DFT code, with the same PAW files. A threshold shift is the vacuum step of a blank, which is the same stack with a layer of HfO₂, less this stack's.", "check_against_measurements": "This method missed its check: for six elements, differences between mean shifts were 0.32 V off, where 0.25 was allowed and predicting no change gives 0.44. That supports a large change's direction, and not its size. The other quantities are unchecked.", "limits": "There is no silicon channel, gate metal or fixed charge, and the layer was put at the interface by hand. The potentials have no explicit long-range electrostatics. PET-MAD's energies favour large dipoles more than r²SCAN's do, so it probably exaggerates differences between layers. The slab's free faces can set its gap. The melt's height is fixed by an assumed volume for each oxide, which the added thickness mostly repeats.", "note": "This is one small glass. Its step scatters from glass to glass by 0.6 to 1.2 V, depending on the layer, so only the mean of many is a prediction. A state's shares are as the DFT code divides it among the atoms, and another division would give other shares.", "zero_of_the_shifts": "The blank only adds HfO₂ to HfO₂, which should shift nothing, yet its vacuum step lies 0.26 ± 0.05 V from that of the stack with no layer, for an unknown cause. So the zero of these shifts is unsure by about that much, and those from the blank were mostly more negative than the measured ones.", "threshold_shift_of_all_cells_V": {"mean": -0.439, "standard_error": 0.071, "cells": 127, "mean_from_the_stack_with_no_layer": -0.179}, "r2SCAN": {"vacuum_step_hafnia_less_silica_eV": -1.598, "slab_gap_eV": 4.03, "highest_filled_state_shares": {"O": 0.95, "Si": 0.0, "Hf": 0.02, "B": 0.02, "La": 0.01}, "lowest_empty_state_shares": {"O": 0.42, "Si": 0.0, "Hf": 0.56, "B": 0.0, "La": 0.02}, "threshold_shift_V": -0.308, "largest_force_left_eV_per_angstrom": 0.079, "dopants": {"B": {"effective_coordination_number": 2.97, "oxygen_bond_angstrom": 1.372, "share_of_its_oxygens_on_Si": 0.17, "share_of_its_oxygens_on_Hf": 0.67}, "La": {"effective_coordination_number": 5.64, "oxygen_bond_angstrom": 2.434, "share_of_its_oxygens_on_Si": 0.41, "share_of_its_oxygens_on_Hf": 0.73}}, "Si_O_Si_bridges": 41, "oxygens_on_one_Si": 14, "O_O_bonds": 0}, "structure_from_the_learned_potentials": {"cell_angstrom": [10.5, 10.5, 29.0], "elements": "O O O O O Si O Si O O O O Si O Si O Si O Si O O O O Si O Si Si Si O Si O O O Si O Si Si O Si Si O O Si O O Si O Si O O O O O O O Si Si O O O O Si O O O O O O Si O O Si O Hf O O O O Hf Hf O O Hf O O Hf O O Hf O Hf O O O O O Hf O Hf O O O O O O O Hf O O O Hf Hf Hf O O Hf O Hf Hf O O O Hf Hf Hf O O O O O O Hf Hf Hf O O Hf O O O O O O Hf B O O O La O La O O O O B O O O B B La La O", "tags": "00010111010101100110000000010110111000000010110111001100010111111011110112222121121122112121222212112222122121122112121222111122211211121111121211111111111111111111", "positions_angstrom": [[1.98, 3.914, 7.869], [7.871, 2.614, 7.986], [5.545, 5.747, 6.49], [5.077, 7.643, 10.234], [4.013, 0.08, 5.91], [3.092, 0.275, 12.179], [3.288, 3.562, 10.443], [2.283, 4.764, 10.902], [9.98, 6.447, 5.109], [8.48, 4.421, 9.994], [4.756, 4.007, 8.258], [5.725, 2.511, 10.255], [0.583, 4.335, 8.598], [6.617, 9.557, 10.304], [3.482, 7.546, 10.434], [0.914, 9.46, 8.848], [7.845, 2.907, 6.371], [3.025, 1.778, 12.698], [2.318, 10.076, 9.302], [8.814, 4.104, 5.85], [8.344, 1.584, 5.536], [6.611, 7.559, 8.168], [1.002, 4.284, 5.455], [5.262, 9.753, 6.526], [1.362, 9.98, 6.334], [8.335, 0.04, 6.058], [10.143, 5.045, 5.949], [0.116, 2.081, 16.063], [5.351, 8.254, 5.903], [6.359, 9.556, 14.693], [2.464, 9.829, 13.431], [2.798, 0.661, 8.162], [7.36, 3.541, 12.16], [6.175, 10.045, 11.811], [4.559, 10.155, 11.892], [9.176, 7.733, 5.747], [5.084, 4.227, 6.689], [10.095, 8.07, 7.044], [2.203, 3.553, 6.28], [0.196, 9.522, 7.399], [6.27, 3.27, 6.121], [4.989, 9.603, 8.114], [8.221, 4.831, 11.577], [9.394, 0.018, 7.313], [7.23, 6.108, 11.703], [4.794, 3.794, 9.864], [2.123, 1.965, 5.976], [2.25, 8.15, 13.296], [6.723, 1.014, 12.17], [0.09, 8.03, 18.295], [6.756, 10.362, 6.398], [8.835, 9.25, 5.129], [2.871, 7.948, 11.847], [6.768, 9.251, 13.114], [10.26, 2.956, 8.771], [2.582, 0.539, 6.563], [6.294, 7.138, 6.62], [3.058, 8.649, 9.36], [7.734, 7.048, 5.939], [0.653, 7.902, 13.402], [8.33, 1.862, 10.378], [7.004, 2.268, 11.236], [5.246, 8.461, 15.049], [2.034, 4.661, 12.514], [2.266, 0.211, 10.785], [10.331, 5.324, 7.551], [5.453, 5.037, 10.628], [0.864, 4.797, 10.112], [8.746, 2.966, 9.281], [9.503, 5.082, 12.482], [3.7, 4.014, 5.872], [5.841, 8.621, 9.172], [5.344, 2.335, 20.229], [1.834, 7.352, 22.364], [5.332, 0.669, 23.891], [0.084, 0.982, 22.065], [5.331, 3.476, 23.829], [4.237, 1.027, 17.527], [8.835, 2.102, 22.359], [4.295, 2.985, 16.568], [6.253, 2.947, 16.599], [1.832, 0.669, 23.886], [2.554, 3.212, 13.961], [3.891, 4.355, 14.968], [5.335, 8.729, 23.837], [5.335, 7.353, 22.368], [2.222, 10.159, 19.343], [8.982, 1.87, 15.847], [3.585, 10.017, 23.463], [3.509, 3.284, 18.344], [0.086, 10.019, 23.461], [9.002, 7.172, 15.304], [3.583, 0.983, 22.071], [8.834, 5.916, 23.889], [5.329, 5.915, 23.891], [7.088, 8.761, 21.886], [3.681, 1.328, 19.393], [0.084, 6.235, 22.069], [7.204, 1.243, 16.45], [3.09, 6.764, 18.598], [1.832, 5.915, 23.884], [3.583, 6.236, 22.069], [1.83, 3.476, 23.824], [7.083, 6.237, 22.076], [3.155, 1.904, 15.372], [3.577, 3.505, 21.874], [0.081, 4.765, 23.453], [9.111, 9.996, 19.92], [0.083, 8.756, 21.883], [8.757, 6.904, 20.092], [9.957, 5.948, 18.648], [3.58, 4.766, 23.455], [5.332, 2.101, 22.362], [8.884, 4.246, 18.867], [4.056, 8.549, 17.611], [7.085, 10.019, 23.467], [4.929, 10.208, 19.922], [1.832, 2.101, 22.355], [7.113, 10.159, 19.84], [1.837, 8.727, 23.832], [8.832, 3.477, 23.828], [0.079, 3.507, 21.87], [0.44, 9.264, 19.862], [4.906, 6.406, 14.762], [0.144, 3.05, 19.538], [0.737, 3.238, 14.99], [7.082, 3.51, 21.876], [7.084, 0.986, 22.077], [8.835, 8.728, 23.841], [3.007, 7.289, 14.407], [8.08, 6.446, 17.415], [7.082, 4.766, 23.46], [7.188, 3.163, 19.59], [3.62, 8.575, 19.687], [6.911, 8.705, 18.649], [8.838, 0.67, 23.888], [6.992, 6.79, 19.153], [1.868, 2.152, 20.222], [5.211, 7.26, 20.235], [0.513, 6.243, 16.886], [8.866, 2.227, 20.313], [3.592, 8.759, 21.881], [7.206, 1.237, 18.494], [8.835, 7.355, 22.369], [7.935, 6.618, 16.0], [4.518, 6.267, 16.798], [1.793, 7.792, 20.376], [0.751, 0.633, 15.694], [3.255, 10.082, 15.94], [1.189, 8.503, 16.231], [9.954, 9.378, 14.883], [7.728, 9.755, 15.595], [0.354, 2.486, 17.627], [2.972, 6.064, 10.213], [0.914, 4.877, 19.461], [3.885, 7.162, 17.553], [5.121, 6.041, 12.791], [6.19, 4.887, 19.294], [5.712, 0.507, 15.13], [0.69, 7.594, 17.076], [5.888, 5.763, 11.717], [3.747, 4.932, 19.825], [0.079, 5.722, 14.244], [6.838, 6.193, 15.34]]}, "structure_after_r2SCAN": {"cell_angstrom": [10.5, 10.5, 29.0], "elements": "O O O O O Si O Si O O O O Si O Si O Si O Si O O O O Si O Si Si Si O Si O O O Si O Si Si O Si Si O O Si O O Si O Si O O O O O O O Si Si O O O O Si O O O O O O Si O O Si O Hf O O O O Hf Hf O O Hf O O Hf O O Hf O Hf O O O O O Hf O Hf O O O O O O O Hf O O O Hf Hf Hf O O Hf O Hf Hf O O O Hf Hf Hf O O O O O O Hf Hf Hf O O Hf O O O O O O Hf B O O O La O La O O O O B O O O B B La La O", "tags": "00010111010101100110000000010110111000000010110111001100010111111011110112222121121122112121222212112222122121122112121222111122211211121111121211111111111111111111", "positions_angstrom": [[1.98, 3.914, 7.869], [7.871, 2.614, 7.986], [5.545, 5.747, 6.49], [5.093, 7.685, 10.226], [4.013, 0.08, 5.91], [3.173, 0.244, 12.103], [3.314, 3.542, 10.429], [2.32, 4.765, 10.838], [9.98, 6.447, 5.109], [8.464, 4.425, 9.973], [4.756, 4.007, 8.258], [5.734, 2.474, 10.26], [0.583, 4.335, 8.598], [6.706, 9.554, 10.241], [3.497, 7.522, 10.329], [0.914, 9.46, 8.848], [7.845, 2.907, 6.371], [3.11, 1.754, 12.599], [2.346, 10.027, 9.255], [8.814, 4.104, 5.85], [8.344, 1.584, 5.536], [6.611, 7.559, 8.168], [1.002, 4.284, 5.455], [5.262, 9.753, 6.526], [1.362, 9.98, 6.334], [8.335, 0.04, 6.058], [10.143, 5.045, 5.949], [0.064, 2.034, 15.778], [5.351, 8.254, 5.903], [6.249, 9.527, 14.562], [2.533, 9.794, 13.332], [2.798, 0.661, 8.162], [7.352, 3.537, 12.153], [6.245, 10.025, 11.741], [4.634, 10.136, 11.8], [9.176, 7.733, 5.747], [5.084, 4.227, 6.689], [10.095, 8.07, 7.044], [2.203, 3.553, 6.28], [0.196, 9.522, 7.399], [6.27, 3.27, 6.121], [4.989, 9.603, 8.114], [8.219, 4.824, 11.563], [9.394, 0.018, 7.313], [7.235, 6.108, 11.688], [4.821, 3.764, 9.847], [2.123, 1.965, 5.976], [2.206, 8.148, 13.143], [6.801, 0.979, 12.151], [-0.074, 8.021, 18.004], [6.756, 10.362, 6.398], [8.835, 9.25, 5.129], [2.842, 7.945, 11.708], [6.81, 9.199, 13.034], [10.26, 2.956, 8.771], [2.582, 0.539, 6.563], [6.294, 7.138, 6.62], [3.054, 8.577, 9.214], [7.734, 7.048, 5.939], [0.599, 7.985, 13.164], [8.36, 1.873, 10.377], [7.025, 2.258, 11.23], [5.065, 8.487, 14.818], [2.067, 4.691, 12.447], [2.315, 0.141, 10.741], [10.331, 5.324, 7.551], [5.524, 5.021, 10.537], [0.879, 4.82, 10.096], [8.747, 2.976, 9.273], [9.525, 5.034, 12.431], [3.7, 4.014, 5.872], [5.868, 8.634, 9.152], [5.259, 2.264, 19.896], [1.684, 7.332, 22.054], [5.182, 0.649, 23.581], [-0.066, 0.962, 21.755], [5.181, 3.456, 23.519], [4.212, 1.015, 17.337], [8.685, 2.082, 22.049], [4.307, 2.936, 16.434], [6.304, 2.927, 16.796], [1.682, 0.649, 23.576], [2.574, 3.181, 13.827], [3.944, 4.313, 14.825], [5.186, 8.709, 23.528], [5.185, 7.333, 22.058], [2.091, 10.139, 18.99], [8.933, 1.788, 15.518], [3.435, 9.998, 23.153], [3.353, 3.267, 18.078], [-0.064, 10.0, 23.151], [8.96, 7.17, 15.028], [3.434, 0.963, 21.761], [8.684, 5.897, 23.579], [5.179, 5.895, 23.581], [6.938, 8.741, 21.576], [3.555, 1.302, 19.169], [-0.066, 6.215, 21.759], [7.189, 1.178, 16.209], [2.906, 6.777, 18.241], [1.682, 5.896, 23.574], [3.434, 6.216, 21.759], [1.68, 3.456, 23.514], [6.933, 6.217, 21.766], [3.093, 1.914, 15.26], [3.427, 3.486, 21.564], [-0.069, 4.745, 23.144], [8.974, 9.93, 19.689], [-0.066, 8.736, 21.573], [8.591, 6.817, 19.784], [9.818, 5.908, 18.36], [3.43, 4.746, 23.145], [5.183, 2.082, 22.052], [8.772, 4.19, 18.43], [3.992, 8.546, 17.35], [6.935, 9.999, 23.157], [4.777, 10.159, 19.681], [1.683, 2.081, 22.045], [6.972, 10.071, 19.595], [1.687, 8.707, 23.523], [8.683, 3.458, 23.518], [-0.071, 3.487, 21.56], [0.302, 9.247, 19.556], [4.822, 6.391, 14.588], [-0.024, 3.009, 19.247], [0.714, 3.23, 14.785], [6.932, 3.49, 21.566], [6.934, 0.967, 21.768], [8.686, 8.708, 23.531], [2.847, 7.165, 14.238], [7.975, 6.431, 17.101], [6.932, 4.747, 23.15], [7.029, 3.086, 19.009], [3.476, 8.557, 19.396], [6.756, 8.632, 18.4], [8.689, 0.65, 23.578], [6.831, 6.712, 18.814], [1.706, 2.115, 19.931], [5.036, 7.204, 19.924], [0.43, 6.228, 16.631], [8.675, 2.242, 19.975], [3.443, 8.74, 21.571], [7.196, 1.016, 18.183], [8.685, 7.335, 22.059], [7.873, 6.634, 15.698], [4.598, 6.27, 16.674], [1.646, 7.772, 20.068], [0.696, 0.6, 15.359], [3.061, 10.1, 15.805], [1.043, 8.5, 15.96], [9.778, 9.388, 14.567], [7.589, 9.661, 15.525], [0.246, 2.369, 17.358], [3.039, 6.024, 10.108], [0.761, 4.836, 19.182], [3.827, 7.166, 17.306], [5.045, 6.064, 12.63], [6.023, 4.832, 18.993], [5.679, 0.544, 14.916], [0.555, 7.59, 16.811], [5.896, 5.77, 11.626], [3.59, 4.964, 19.511], [0.206, 5.772, 14.098], [6.768, 6.246, 15.029]]}, "run_times": ["melt and quench of 2 cells with the learned potential PET-MAD, 64 runs (164 atoms): 2,577 to 6,967 s each on 4 vCPUs (AMD EPYC, Intel Xeon).", "r²SCAN relaxation, 128 runs (164 atoms): 108 to 1,309 s each on 16 vCPUs (AMD EPYC, Intel Xeon).", "HSE06 single point, 4 runs (164 atoms): 462 to 639 s each on 16 vCPUs (AMD EPYC)."]}